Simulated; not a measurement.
{"material": "amorphous SiO₂/largely crystalline HfO₂ with an oxide layer of 50% La and 50% Zr, at 3.6×10¹⁴ cations/cm²", "family": "thinner and thicker dipole layers between amorphous silica and largely crystalline hafnia", "design": {"dopant": "La", "codopant": "Zr", "share": 50, "cations": 4}, "added_cations_1e14_per_cm2": {"La": 1.81, "Zr": 1.81}, "method": "Learned potentials made this structure. NEP89 quenched the two films, and PET-MAD relaxed them, and then, with every mass set to 25 u, melted the middle of the stack at 5000 K, held it at 3200 K for 4.5 ps, cooled it to 1400 K in 9 ps and then to 100 K, and relaxed it. r²SCAN at 500 eV (PAW, Γ point, dipole correction) then relaxed it for up to 12 steps, towards 0.12 eV/Å. Atoms tagged 0 stayed where the potentials put them, and those tagged 2 moved as one body. The undoped stacks' and crystalline oxides' values were calculated beforehand in the DFT code, with the same PAW files. A threshold shift is the vacuum step of a blank, which is the same stack with a layer of HfO₂, less this stack's. The blank's layer has as many cations as this one. What HSE06 adds to the blank is taken from a blank with eight. No cell was tested for whether bonds still join the silica to the hafnia.", "check_against_measurements": "At this dose the method failed its check. With La, Al and Y, mean shifts from the blank were 0.165 V off, where predicting no shift gives 0.166, though the three came out in the measured order. From the stack with no layer, which wasn't the check's zero, they were 0.05 V off. The measured values were interpolated or scaled from other doses, and the other elements and quantities are unchecked at this one. Measured with La alone, in other stacks: −55 mV for each 10¹⁴/cm² (Suarez-Segovia et al., IEEE Electron Device Letters), and −0.35 V from a cap of unknown dose (Sato et al., VLSI Symposium 2008). No measured shift was compared for Zr.", "limits": "There is no silicon channel, gate metal or fixed charge, and the layer was put at the interface by hand. The potentials have no explicit long-range electrostatics. PET-MAD's energies favour large dipoles more than r²SCAN's do, so it probably exaggerates differences between layers. The slab's free faces can set its gap. The melt's height is fixed by an assumed volume for each oxide, which the added thickness mostly repeats.", "note": "This is one small glass. Its step scatters from glass to glass by 0.6 to 1.2 V, depending on the layer, so only the mean of many is a prediction. A state's shares are as the DFT code divides it among the atoms, and another division would give other shares.", "zero_of_the_shifts": "The blank only adds HfO₂ to HfO₂, which should shift nothing, yet its vacuum step lies 0.21 ± 0.05 V from that of the stack with no layer, for an unknown cause. So the zero of these shifts is unsure by about that much, and those from the blank were mostly more negative than the measured ones.", "threshold_shift_of_all_cells_V": {"mean": -0.257, "standard_error": 0.071, "cells": 127, "mean_from_the_stack_with_no_layer": -0.046}, "r2SCAN": {"vacuum_step_hafnia_less_silica_eV": -2.452, "slab_gap_eV": 3.668, "highest_filled_state_shares": {"O": 0.95, "Si": 0.03, "Hf": 0.0, "Zr": 0.01, "La": 0.02}, "lowest_empty_state_shares": {"O": 0.39, "Si": 0.0, "Hf": 0.61, "Zr": 0.0, "La": 0.0}, "threshold_shift_V": 1.938, "largest_force_left_eV_per_angstrom": 0.241, "dopants": {"La": {"effective_coordination_number": 4.2, "oxygen_bond_angstrom": 2.372, "share_of_its_oxygens_on_Si": 0.6, "share_of_its_oxygens_on_Hf": 0.4}, "Zr": {"effective_coordination_number": 4.21, "oxygen_bond_angstrom": 1.993, "share_of_its_oxygens_on_Si": 0.56, "share_of_its_oxygens_on_Hf": 0.44}}, "Si_O_Si_bridges": 39, "oxygens_on_one_Si": 18, "O_O_bonds": 0}, "structure_from_the_learned_potentials": {"cell_angstrom": [10.5, 10.5, 28.0], "elements": "O O O Si O O Si O O Si Si Si O O Si Si O Si O Si O Si Si Si O O Si O Si O O O Si Si O O Si O O Si O O Si O O O O O O O O O O Si O Si Si O O Si O O O O O O O O Si O O O O Hf Hf O O O O O O O O Hf Hf O O Hf O O O Hf O O O O Hf Hf O O O O Hf O Hf O O O Hf O Hf Hf O O O O O Hf Hf Hf O O O Hf Hf O O Hf O Hf O O O Hf O Hf O O O O Hf O Hf O Zr O O O O La La Zr O O O", "tags": "01101111001111000100001000001101110101111011110100001100111001111000101021211221222121121211111111222211122221221211122112212211122222112112221111111111111", "positions_angstrom": [[9.99, 1.163, 5.355], [7.147, 0.658, 11.245], [2.709, 0.416, 16.963], [6.334, 0.602, 7.144], [10.299, 7.889, 9.236], [7.571, 5.194, 12.387], [8.114, 3.795, 11.809], [0.467, 8.947, 11.404], [8.33, 4.993, 7.847], [7.31, 4.896, 9.111], [0.095, 1.577, 9.197], [3.639, 7.641, 9.334], [8.496, 9.321, 10.191], [10.245, 2.469, 14.967], [10.016, 8.405, 7.735], [2.273, 7.023, 6.965], [2.165, 5.665, 6.067], [7.452, 6.561, 11.539], [5.89, 4.426, 8.431], [10.462, 2.546, 6.144], [2.137, 4.033, 8.136], [7.879, 7.685, 5.921], [9.551, 3.641, 15.776], [8.198, 4.75, 6.23], [9.816, 9.944, 7.234], [5.176, 10.099, 6.592], [4.969, 8.501, 6.814], [7.59, 0.715, 6.126], [7.918, 1.001, 12.697], [7.177, 6.265, 9.95], [8.616, 7.689, 7.359], [7.206, 0.18, 13.875], [9.814, 6.646, 14.795], [9.677, 8.346, 10.65], [2.608, 6.528, 8.49], [7.716, 3.756, 10.219], [9.007, 10.452, 5.909], [9.219, 5.11, 15.195], [5.159, 0.985, 16.295], [7.879, 0.252, 9.858], [2.012, 0.382, 11.924], [3.49, 7.952, 6.37], [4.65, 6.459, 12.073], [8.916, 7.265, 11.582], [9.06, 1.321, 9.624], [9.552, 0.868, 12.73], [8.546, 9.016, 5.158], [0.829, 2.728, 10.039], [6.987, 0.029, 8.51], [0.841, 7.789, 7.014], [8.214, 6.169, 5.387], [1.482, 3.083, 5.783], [4.604, 4.879, 12.4], [3.788, 0.396, 15.595], [6.249, 7.796, 6.076], [5.566, 3.624, 7.032], [2.109, 3.713, 9.729], [6.135, 7.238, 12.193], [0.959, 0.208, 9.441], [2.477, 4.132, 6.551], [10.492, 2.224, 7.726], [9.701, 3.832, 11.99], [4.206, 6.775, 10.547], [2.789, 8.922, 9.969], [7.478, 2.616, 12.729], [5.664, 2.043, 7.345], [4.088, 3.887, 6.404], [4.992, 8.235, 8.403], [1.635, 9.873, 10.694], [6.736, 4.058, 5.984], [1.758, 4.982, 10.721], [9.41, 3.754, 5.8], [3.597, 0.419, 20.829], [9.065, 0.29, 18.644], [2.185, 5.676, 21.313], [10.166, 5.78, 18.592], [2.437, 9.274, 19.246], [8.806, 2.177, 22.793], [8.808, 9.173, 22.794], [0.163, 3.925, 17.022], [1.07, 0.426, 21.028], [6.321, 3.928, 21.029], [0.748, 9.177, 22.84], [6.358, 5.815, 17.332], [10.101, 0.426, 22.42], [2.508, 5.708, 15.569], [3.108, 1.266, 14.441], [2.186, 9.176, 21.314], [4.894, 5.94, 18.635], [8.806, 5.678, 22.796], [10.255, 2.269, 18.969], [9.141, 3.961, 18.746], [7.69, 2.214, 19.137], [7.777, 0.417, 17.131], [1.75, 3.027, 13.055], [5.388, 6.816, 15.876], [1.446, 5.691, 17.24], [6.554, 2.033, 17.401], [8.849, 7.42, 20.836], [3.556, 9.174, 22.787], [8.849, 0.421, 20.837], [0.747, 2.177, 22.841], [0.89, 1.099, 13.549], [4.908, 9.155, 18.417], [0.987, 9.25, 16.644], [6.322, 0.428, 21.028], [3.596, 3.923, 20.83], [1.068, 3.926, 21.025], [4.849, 7.426, 22.415], [7.629, 5.486, 19.075], [7.437, 9.177, 21.321], [2.184, 2.177, 21.313], [7.671, 7.336, 17.186], [5.995, 2.176, 22.842], [5.641, 3.911, 17.247], [0.207, 7.163, 16.133], [8.258, 3.362, 16.82], [4.849, 0.425, 22.414], [10.101, 3.925, 22.419], [1.256, 2.164, 17.625], [2.468, 2.025, 19.2], [1.071, 7.425, 21.027], [6.322, 7.428, 21.03], [4.041, 3.909, 18.685], [4.849, 3.926, 22.414], [5.996, 5.676, 22.842], [3.711, 7.222, 13.155], [3.66, 7.65, 18.767], [8.636, 7.704, 14.585], [7.436, 2.177, 21.32], [3.554, 2.174, 22.784], [3.556, 5.677, 22.785], [0.749, 5.675, 22.84], [10.101, 7.425, 22.419], [5.001, 2.02, 18.793], [8.896, 7.439, 18.716], [3.598, 7.422, 20.829], [4.073, 9.325, 15.287], [7.876, 9.193, 19.291], [8.846, 3.924, 20.837], [7.436, 5.677, 21.322], [5.996, 9.178, 22.841], [3.854, 0.295, 18.764], [10.137, 8.901, 18.183], [3.614, 7.263, 15.104], [0.153, 0.533, 17.259], [2.428, 5.778, 19.065], [2.499, 7.765, 17.085], [2.624, 3.79, 17.357], [4.009, 2.702, 12.349], [6.991, 9.06, 15.409], [0.854, 4.693, 12.443], [0.898, 9.998, 14.854], [3.434, 2.968, 10.268], [0.342, 6.272, 13.595]]}, "structure_after_r2SCAN": {"cell_angstrom": [10.5, 10.5, 28.0], "elements": "O O O Si O O Si O O Si Si Si O O Si Si O Si O Si O Si Si Si O O Si O Si O O O Si Si O O Si O O Si O O Si O O O O O O O O O O Si O Si Si O O Si O O O O O O O O Si O O O O Hf Hf O O O O O O O O Hf Hf O O Hf O O O Hf O O O O Hf Hf O O O O Hf O Hf O O O Hf O Hf Hf O O O O O Hf Hf Hf O O O Hf Hf O O Hf O Hf O O O Hf O Hf O O O O Hf O Hf O Zr O O O O La La Zr O O O", "tags": "01101111001111000100001000001101110101111011110100001100111001111000101021211221222121121211111111222211122221221211122112212211122222112112221111111111111", "positions_angstrom": [[9.99, 1.163, 5.355], [7.102, 0.784, 11.176], [3.182, 0.431, 16.608], [6.334, 0.602, 7.144], [10.291, 7.947, 9.246], [7.639, 5.262, 12.381], [8.214, 3.882, 11.789], [0.5, 9.029, 11.387], [8.33, 4.993, 7.847], [7.31, 4.896, 9.111], [0.132, 1.562, 9.175], [3.658, 7.628, 9.293], [8.468, 9.36, 10.288], [10.288, 2.617, 14.627], [10.016, 8.405, 7.735], [2.273, 7.023, 6.965], [2.165, 5.665, 6.067], [7.528, 6.608, 11.495], [5.89, 4.426, 8.431], [10.462, 2.546, 6.144], [2.137, 4.033, 8.136], [7.879, 7.685, 5.921], [9.877, 3.867, 15.49], [8.198, 4.75, 6.23], [9.816, 9.944, 7.234], [5.176, 10.099, 6.592], [4.969, 8.501, 6.814], [7.59, 0.715, 6.126], [7.92, 1.101, 12.593], [7.219, 6.28, 9.927], [8.616, 7.689, 7.359], [7.274, 0.315, 13.814], [10.243, 6.862, 14.544], [9.701, 8.412, 10.665], [2.608, 6.528, 8.49], [7.759, 3.78, 10.223], [9.007, 10.452, 5.909], [9.56, 5.358, 14.946], [5.604, 0.907, 16.406], [7.882, 0.278, 9.84], [2.091, 0.437, 11.786], [3.49, 7.952, 6.37], [4.74, 6.573, 11.968], [8.999, 7.273, 11.564], [9.101, 1.306, 9.615], [9.541, 0.907, 12.511], [8.546, 9.016, 5.158], [0.895, 2.683, 10.046], [6.987, 0.029, 8.51], [0.841, 7.789, 7.014], [8.214, 6.169, 5.387], [1.482, 3.083, 5.783], [4.709, 5.043, 12.45], [4.397, 0.436, 15.366], [6.249, 7.796, 6.076], [5.566, 3.624, 7.032], [2.193, 3.645, 9.698], [6.227, 7.338, 12.114], [1.001, 0.187, 9.357], [2.477, 4.132, 6.551], [10.492, 2.224, 7.726], [9.8, 3.909, 11.96], [4.298, 6.731, 10.438], [2.822, 8.896, 9.95], [7.544, 2.714, 12.704], [5.664, 2.043, 7.345], [4.088, 3.887, 6.404], [4.992, 8.235, 8.403], [1.687, 9.88, 10.617], [6.736, 4.058, 5.984], [1.892, 4.946, 10.66], [9.41, 3.754, 5.8], [4.198, 0.534, 20.487], [9.6, 0.425, 18.314], [2.785, 5.791, 20.972], [10.754, 5.904, 18.305], [3.038, 9.381, 18.898], [9.406, 2.292, 22.452], [9.408, 9.288, 22.453], [0.619, 4.054, 16.614], [1.67, 0.541, 20.687], [6.921, 4.043, 20.687], [1.348, 9.292, 22.499], [6.964, 5.799, 16.933], [10.702, 0.54, 22.079], [2.987, 5.758, 15.234], [4.032, 1.442, 14.228], [2.786, 9.291, 20.972], [5.5, 6.028, 18.253], [9.407, 5.792, 22.454], [10.842, 2.464, 18.665], [9.711, 4.137, 18.44], [8.282, 2.318, 18.83], [8.311, 0.601, 16.828], [1.918, 2.988, 12.987], [5.952, 6.833, 15.556], [1.979, 5.82, 16.908], [7.054, 2.179, 17.198], [9.449, 7.535, 20.494], [4.156, 9.289, 22.445], [9.45, 0.536, 20.496], [1.348, 2.292, 22.5], [0.855, 1.198, 13.234], [5.511, 9.23, 18.153], [1.516, 9.418, 16.334], [6.922, 0.543, 20.686], [4.197, 4.038, 20.489], [1.669, 4.041, 20.684], [5.45, 7.541, 22.074], [8.197, 5.601, 18.781], [8.038, 9.292, 20.98], [2.784, 2.292, 20.972], [8.206, 7.385, 16.892], [6.596, 2.291, 22.5], [6.037, 3.954, 16.868], [0.695, 7.299, 15.862], [8.617, 3.716, 16.605], [5.449, 0.54, 22.072], [10.702, 4.04, 22.078], [1.773, 2.307, 17.309], [3.039, 2.107, 18.831], [1.671, 7.54, 20.686], [6.923, 7.542, 20.689], [4.555, 4.06, 18.346], [5.45, 4.041, 22.073], [6.596, 5.791, 22.501], [3.803, 7.47, 12.947], [4.256, 7.749, 18.429], [9.123, 7.978, 14.367], [8.036, 2.292, 20.979], [4.155, 2.289, 22.442], [4.156, 5.792, 22.444], [1.349, 5.79, 22.498], [10.702, 7.54, 22.078], [5.582, 2.191, 18.627], [9.463, 7.563, 18.374], [4.199, 7.537, 20.487], [4.67, 9.369, 15.048], [8.437, 9.306, 18.939], [9.447, 4.039, 20.496], [8.037, 5.792, 20.981], [6.596, 9.293, 22.5], [4.455, 0.42, 18.379], [10.695, 9.04, 17.868], [4.129, 7.308, 14.849], [0.662, 0.684, 16.963], [3.03, 5.876, 18.738], [3.041, 7.83, 16.752], [3.087, 3.927, 17.057], [4.319, 2.768, 12.257], [7.397, 9.153, 15.31], [1.032, 4.687, 12.364], [1.239, 10.221, 14.59], [3.532, 2.924, 10.193], [0.724, 6.415, 13.339]]}, "run_times": ["melt and quench of 2 cells with the learned potential PET-MAD, 64 runs (155 atoms): 3,767 to 5,596 s each on 4 vCPUs (AMD EPYC, Intel Xeon).", "r²SCAN relaxation, 128 runs (155 atoms): 109 to 782 s each on 16 vCPUs (AMD EPYC, Intel Xeon).", "HSE06 single point, 3 runs (155 atoms): 532 to 714 s each on 16 vCPUs (AMD EPYC, Intel Xeon)."]}